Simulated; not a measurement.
{"formula": "La6Ru2Sn", "space_group": "C2/m", "property": "orbital make-up of the electronic states", "method": {"name": "r²SCAN, with Löwdin's projections of the states", "program": "our DFT code", "known_error": "In our tests on 61 crystals, our DFT code and VASP agreed within 0.05 eV on a centre and 1 point on a share nine times in ten, but another choice of orbitals often changes a share by 10 to 60% of itself, and typically moves a centre by 0.1 eV, or by 0.3 for an early metal's d and 0.7 for a metal's p."}, "notes": ["Our DFT code projects the states on free atoms' orbitals, made orthogonal by Löwdin's method, and our own script averages over energy, so counts and shares are approximate.", "A shell's centre is the mean energy of the middle 80% of its filled states, over all its element's atoms, and its marks are the means around their 10% and 90% points. Its count includes its share of the bonds, so a formally empty shell has one too.", "Energies are from the Fermi level, and states are counted down to −12 eV, or −17 for La 5d, Sn 5s and Sn 5p. A shell may have gaps between its marks, so its centre is a mean and needn't be a level. Weight in a distant band can pull a mark far out, and the centre too.", "Densities of states are of both spins, and are converged to about 5%, except beside narrow peaks and in dips. Those at the Fermi level are averaged over about 0.1 eV, so beside a steep edge they take in its tail.", "The rest of the states lies in shells that aren't named, such as most elements' outer s, or in no orbital, as between the atoms. Most metals' empty p shells aren't projected on, so their neighbours' counts and shares take in part of that weight.", "The d shell of La is wide enough to take in part of the neighbours' states, so its weight in the filled states and at the Fermi level can be too high.", "The f shell of La is empty in the free atom, so its count is mixed in from other states, and its weight in the filled states and at the Fermi level depends much on the projection.", "These states are calculated without spin–orbit coupling, which would split Sn 5p."], "values": {"filled_shells": {"La 5d": {"electrons_per_atom": 2.2, "centre_eV": -1.65, "lower_mark_eV": -3.3, "upper_mark_eV": -0.3}, "La 4f": {"electrons_per_atom": 0.2, "centre_eV": -1.5, "lower_mark_eV": -2.8, "upper_mark_eV": -0.2}, "Ru 4d": {"electrons_per_atom": 7.3, "centre_eV": -2.16, "lower_mark_eV": -3.0, "upper_mark_eV": -1.2}, "Sn 5s": {"electrons_per_atom": 1.4, "centre_eV": -6.97, "lower_mark_eV": -7.1, "upper_mark_eV": -6.3}, "Sn 5p": {"electrons_per_atom": 2.9, "centre_eV": -1.64, "lower_mark_eV": -2.6, "upper_mark_eV": -0.7}}, "states_at_the_fermi_level_per_eV_per_atom": 0.78, "mean_states_per_eV_per_atom_in_ranges_from_the_fermi_level": {"−1.5 to 0 eV": 0.84, "−0.3 to 0 eV": 0.81, "0 to 0.3 eV": 0.74, "0 to 1.5 eV": 1.06}, "shares_at_the_fermi_level_percent": {"La 5d": 65, "Ru 4d": 10, "La 4f": 8, "Sn 5p": 4, "the rest": 12}, "states_at_the_fermi_level_per_eV_per_atom_of_its_element": {"La 5d": 0.76, "La 4f": 0.092, "Ru 4d": 0.35, "Sn 5s": 0.022, "Sn 5p": 0.29}}, "structure": {"cell": {"a": 11.306, "b": 4.998, "c": 9.435, "beta": 96.1}, "sites": [["La", "4i", 0.0967, 0, 0.3621], ["La", "4i", 0.297, 0, 0.8881], ["La", "4i", 0.3961, 0, 0.3208], ["Ru", "4i", 0.2605, 0, 0.6279], ["Sn", "2a", 0, 0, 0]], "relaxed_in": "r²SCAN", "starting_structure": "a calculated one from the Alexandria database"}, "ground_state": {"method": "r²SCAN", "program": "our DFT code", "energy_above_hull_meV_per_atom": 77, "magnetic_order": "none"}, "notes_on_the_results": {"notes": ["Within 1.5 eV of the Fermi level the density of states, per eV and atom and averaged over about 0.1 eV, is highest (1.64) at +1.35 eV. Within 1.5 eV of the Fermi level it is lowest (0.47) at −0.80 eV."]}, "run_times": {"this_property": ["Our DFT code, r²SCAN single point with density of states (9 atoms, 256 k-points, 1,575-point k-mesh for the density of states): 56 s on 16 vCPUs (AMD EPYC)."]}}